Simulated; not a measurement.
{"formula": "LiBaBiS3", "space_group": "Pnma", "property": "spin–orbit splittings at the band edges", "method": {"name": "r²SCAN with spin–orbit coupling", "program": "dft", "known_error": "In our tests on 11 semiconductors with no atom heavier than tellurium, r²SCAN's split-off energies were typically 5% under the measured ones (in Carrier and Wei, arXiv:cond-mat/0403409), while its gaps are usually too narrow, and its spin splittings have had only one test against measurement (Sakano et al., arXiv:1205.3005)."}, "notes": ["The bands, and so the gap, were made self-consistent with spin–orbit coupling, with no atom moved.", "The crystal has an inversion, which with time reversal keeps every level twofold, so no band's spins are split.", "Coordinates of k are in the reciprocal axes of the conventional cell.", "The remaining notes are on the crystal's structure and ground state.", "Without spin–orbit coupling, the gap in r²SCAN of a compound of Pb, Bi or Po can be far wider than the real one, as it is in PbTe and Bi₂Te₃.", "With spin–orbit coupling a gap in r²SCAN is usually too narrow, so it needn't be nearer the real one than the gap without."], "caution": "Some of these results are doubtful; see the notes after them.", "structure": {"cell": {"a": 10.474, "b": 4.16, "c": 13.619}, "sites": [["Li", "4c", 0.2456, 0.25, 0.2208], ["Ba", "4c", 0.2557, 0.25, 0.4959], ["Bi", "4c", 0.0045, 0.25, 0.7483], ["S", "4c", 0.0584, 0.25, 0.1159], ["S", "4c", 0.2528, 0.25, 0.8196], ["S", "4c", 0.4318, 0.25, 0.1145]], "relaxed_in": "r²SCAN", "starting_structure": "a guess, made by putting other elements into another crystal's structure, and relaxing or resizing it with learned potentials"}, "values": {"r²SCAN_gap_without_the_coupling_eV": 1.85, "r²SCAN_gap_with_the_coupling_eV": 1.04, "valence_top_at": "near k = (0, 0.27, 0)", "conduction_bottom_at": "Γ", "valence_spin_splitting_meV": 0, "valence_spin_splitting_coefficient_α_eV_Å": 0, "conduction_spin_splitting_meV": 0, "conduction_spin_splitting_coefficient_α_eV_Å": 0}, "ground_state": {"method": "r²SCAN", "program": "dft", "energy_above_hull_meV_per_atom": 0, "magnetic_order": "none"}, "notes_on_the_results": {"notes": ["Without the coupling, the conduction edge at Γ has three levels within 101 meV. With it, the second pair of levels there lies 184 meV higher than the first, and the third 858 meV higher. The closest fit to one threefold level has a split-off energy of 762 meV, with the reverse of the coupling's sign in p orbitals. That doesn't count as a value, since without the coupling another level lies only 187 meV beyond them, and may be among those pairs.", "Without the coupling, the valence edge isn't a threefold level that lies clear of the other bands, so it gets no split-off energy."]}, "run_times": {"this_property": ["r²SCAN+SOC single point with band energies (24 atoms, 20 k-points, with a search for the band edges over many further k-points): 18 s on 16 vCPUs (AMD EPYC)."]}}